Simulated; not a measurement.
{"formula": "BaAg2Sn2", "space_group": "I4/mmm", "property": "Mössbauer parameters", "of": {"nucleus": "119Sn"}, "method": {"name": "r²SCAN", "program": "dft", "known_error": "In our tests its isomer shifts missed 27 measured ones by 0.12 mm/s on average, and its splittings were typically a quarter off, and too large for tin(II)."}, "notes": ["The parameters are for atoms at rest. The splitting has the sign of eQVzz, for the excited nucleus's tabulated quadrupole moment Q of −132 mb (Stone, IAEA, INDC(NDS)-0833, 2021).", "The isomer shift is against CaSnO₃ or SnO₂, from the density at the nucleus by a straight line that is fitted to measured shifts. How well it ranks similar crystals hasn't been tested.", "Spin–orbit coupling is left out, which can move the gradients at and beside Sn. In our tests it moved some heavy elements' by next to nothing, and Bi's in Bi₂Se₃ by over half."], "caution": "The crystal's structure or ground state is in some doubt; see the notes after the results.", "values": {"sites": {"Sn": {"isomer_shift_mm_per_s": 2.01, "quadrupole_splitting_mm_per_s": -0.76, "Vzz_1e21_V_per_m2": 9.18, "asymmetry": 0, "Vzz_axis": "along c (towards a neighbouring Sn)"}}}, "structure": {"cell": {"a": 4.848, "c": 11.505}, "sites": [["Ba", "2a", 0, 0, 0], ["Ag", "4d", 0, 0.5, 0.25], ["Sn", "4e", 0, 0, 0.3746]], "relaxed_in": "r²SCAN", "starting_structure": "a measured one from the Crystallography Open Database"}, "ground_state": {"method": "r²SCAN", "program": "dft", "energy_above_hull_meV_per_atom": 0, "magnetic_order": "none"}, "notes_on_the_results": {"notes": ["By Löwdin's projections, Sn's valence shell holds 1.48 s and 3.06 p electrons, of which the p orbital along the axis of Vzz holds 0.89 electrons, and the two across it 1.09 each on average. These counts move charge from anions to cations, so they compare only between sites with like neighbours, and to about 0.03 electron. So small an imbalance says little about the gradient. In a few test crystals an s electron was worth about +3.6 mm/s of shift, and a p electron −0.4.", "The remaining notes are on the crystal's structure and ground state.", "Learned potentials relaxed some other structures of this formula and put them higher, and DFT didn't calculate them, so one may still be lower."]}, "run_times": {"this_property": ["r²SCAN single point with electric field gradients, 2 runs (5 atoms): 16 s (1,600 k-points) and 25 s (3,087 k-points) on 4 vCPUs (AMD EPYC).", "r²SCAN single point (5 atoms, 600 k-points): 10 s on 4 vCPUs (AMD EPYC).", "Together these used 3.4 vCPU-minutes."]}}